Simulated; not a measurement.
{"formula": "Ac2P3N7", "space_group": "C2/c", "property": "relaxed structure and formation energy", "method": {"name": "r²SCAN", "program": "dft", "known_error": "On compounds other than oxides and halides in our tests, it missed measured formation enthalpies by 0.06 eV per atom and volumes by 1.6% on average."}, "notes": ["A learned potential took the relaxation's first steps, and DFT finished it. No distortion of lower symmetry was looked for, except any that an order of spins or orbitals brings, so the crystal may be unstable against one.", "The values with spin–orbit coupling rest on a further run, with no atom moved. All the others leave it out.", "The hull is built from a list of measured and predicted phases of these elements, in the same method. Most of those were relaxed by a learned potential and then loosely by DFT, which in a few left the potential's cell as it was.", "A label such as P1 counts that element's sites, in the structure's order.", "The formation energy is relative to fcc Ac, black P (measured enthalpies usually start from red P or else from white P, which lies higher) and N₂ molecules.", "Our list of phases has no other structure of this formula, so none was compared.", "Actinium has no stable isotope, so this crystal is radioactive.", "The gap in r²SCAN is typically 20 to 30% too narrow, by our tests."], "values": {"formation_energy_eV_per_atom": -1.235, "energy_above_hull_meV_per_atom": 0, "cohesive_energy_eV_per_atom": 5.46, "band_gap_eV": 3.45, "gap_is_direct": false, "least_direct_gap_eV": 3.64, "density_g_per_cm3": 6.83, "volume_Å3_per_atom": 13.06, "magnetic_order": "none", "formation_energy_with_spin_orbit_eV_per_atom": -1.233, "band_gap_with_spin_orbit_eV": 3.44, "least_direct_gap_with_spin_orbit_eV": 3.65, "dimensions_of_bonding": 3, "is_polar": false, "nearest_neighbours_Å": {"P–N": 1.57, "Ac–N": 2.55}, "neighbours": {"Ac": "8 N at 2.55 to 2.82 Å", "P1 and P2": "4 N at 1.57 to 1.69 Å", "N1, N2 and N4": "2 P at 1.65 to 1.69 Å (117 to 128° apart) and 2 Ac at 2.72 to 2.82 Å", "N3": "1 P at 1.57 Å and 3 Ac (1 at 2.55, 1 at 2.65 and 1 at 2.69 Å)"}, "shortest_distances_of_other_pairs_Å": {"Ac–Ac": 3.89}, "lowest_mixture_of_other_formulas": [{"formula": "AcP3N6", "space_group": "Ibam", "share_of_atoms": 0.625, "formation_energy_eV_per_atom": -0.718, "structure_is_from": "Alexandria"}, {"formula": "Ac2PN4", "space_group": "Pnma", "share_of_atoms": 0.292, "formation_energy_eV_per_atom": -1.267, "structure_is_by_analogy": true}, {"formula": "AcPN2", "space_group": "C2/c", "share_of_atoms": 0.083, "formation_energy_eV_per_atom": -1.146, "structure_is_from": "OQMD"}], "energy_above_that_mixture_meV_per_atom": -321}, "structure": {"cell": {"a": 7.937, "b": 10.694, "c": 7.9, "beta": 110.74}, "sites": [["Ac", "8f", 0.2294, 0.0442, 0.478], ["P", "4e", 0, 0.745, 0.25], ["P", "8f", 0.1156, 0.271, 0.1335], ["N", "4e", 0, 0.3397, 0.25], ["N", "8f", 0.0308, 0.3427, 0.9306], ["N", "8f", 0.1085, 0.124, 0.1329], ["N", "8f", 0.1776, 0.1656, 0.7716]], "relaxed_in": "r²SCAN", "before_relaxation": {"source": "a guess, made by putting other elements into another crystal's structure, and relaxing or resizing it with learned potentials", "space_group": "C2/c", "cell": {"a": 7.924, "b": 10.68, "c": 7.86, "beta": 110.65}, "sites": [["Ac", "8f", 0.2233, 0.0424, 0.4746], ["P", "4e", 0, 0.743, 0.25], ["P", "8f", 0.1153, 0.2719, 0.1331], ["N", "4e", 0, 0.3384, 0.25], ["N", "8f", 0.0327, 0.344, 0.9309], ["N", "8f", 0.1073, 0.1239, 0.1296], ["N", "8f", 0.1769, 0.1678, 0.7704]]}}, "notes_on_the_results": {"notes": ["Through its 8 N, Ac shares edges with 5 Ac and 3 P, and corners with 1 Ac and 7 P. Through its 4 N, P1 shares corners with 8 Ac and 4 P (P–N–P 117 to 118°). Through its 4 N, P2 shares edges with 3 Ac, and corners with 3 Ac and 3 P (P–N–P 117 to 128°).", "The relaxed crystal is itself among the listed phases, one built by analogy with a form of Pr₂P₃N₇.", "No moments survive from a start with parallel spins.", "The band gap is indirect, from a point near k = (0.14, 0.61, −0.18) to a point near k = (0.02, 0, −0.36). The least direct gap lies at a point near k = (0.09, 0, −0.31). Here k is in the reciprocal axes of the conventional cell."]}, "run_times": {"relaxation_and_ground_state": ["The learned potential PET-MAD, first guess at the structure, which DFT may not use (24 atoms): 13 s on 4 vCPUs (Intel Xeon).", "r²SCAN single point, 2 runs (24 atoms): 9 s (3×3×3 k-mesh) and 2.2 min (32 k-points, spin-polarised) on 4 vCPUs.", "r²SCAN single point (24 atoms, 144 k-points): 17 s on 16 vCPUs (Intel Xeon).", "r²SCAN relaxation (24 atoms, 32 k-points, 8 steps): 48 s on 16 vCPUs (Intel Xeon).", "r²SCAN single point with band energies, 3 runs (24 atoms, 32 k-points): from 12 s (bands at 25 k-points) to 19 s (bands at 78 k-points) on 16 vCPUs (Intel Xeon), summing to 45 s.", "r²SCAN single point with band energies (24 atoms, 32 k-points, bands at 15 k-points): 51 s on 4 vCPUs (Intel Xeon).", "r²SCAN+SOC single point with band energies (24 atoms, 3×3×3 k-mesh, bands at 13 k-points): 71 s on 16 vCPUs (Intel Xeon).", "Together these used 62 vCPU-minutes."]}}